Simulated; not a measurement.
{"reaction": "Ir(dmamp)3 → Ir(dmamp)2 + dmamp", "what": "Loss of dmamp from tris(1-dimethylamino-2-methyl-2-propoxo)iridium as a radical, in the gas", "ligands": {"dmamp": "1-dimethylamino-2-methyl-2-propoxo"}, "about": "Each species is calculated as one uncharged molecule in vacuum, in its lowest form found, whatever its form in a real solid, liquid or vapour. Molecules are chosen to fill series, and some have never been made.", "series": ["Loss of dmamp from M(dmamp)3 as a radical, in the gas", "Loss of X from IrX3 as a radical, in the gas"], "method": {"program": "The DFT code, in Gaussian basis sets, with all electrons and scalar relativity (X2C).", "structures": "Shapes, conformers and spins were searched with the learned potential OrbMol-v2. The lowest few of each spin were then relaxed in PBE0-D3(BJ), which also gave the harmonic vibrations. That used x2c-TZVPPall on C and H, and the energies' basis on other atoms.", "energies": "Single points on those structures, each with a search for lower electronic states, in x2c-TZVPPall (quadruple zeta from K on) with added diffuse functions, and with no counterpoise correction. Open shells are unrestricted, and so is a singlet where that lowers it. Each species has the spin that is lowest in ωB97M-V, which is the main method. ωB97M(2) is a double hybrid. Its second-order term can fail badly for a partly filled d shell, above all in the first row.", "thermal_terms": "An ideal gas at 1 bar, of rigid rotors with PBE0-D3(BJ)'s unscaled harmonic vibrations. The entropy of modes under about 100 cm⁻¹ is damped by Grimme's formula. Only one conformer counts, so entropies and free energies of floppy molecules are rough. All the methods share these terms, and the spin–orbit shift.", "charges_and_bond_orders": "Intrinsic charges and spin populations come from the DFT code's own form of intrinsic atomic orbitals, and bond orders are Wiberg–Mayer indices in similar orbitals.", "spin_orbit_coupling": "Its shift is that of self-consistent two-component PBE0, in a triple-zeta basis with spin–orbit core potentials on heavy atoms. A light degenerate radical has its first-order lowering instead, and a free F, Cl or Br atom has its hydride's shift plus that lowering (an atom's from the DFT code's built-in PBE atom)."}, "check_against_measurements": "This reaction counts as unchecked, as the check had too few cases like it. On 30 measured transition metals' bond enthalpies (nearly all to F, Cl or methyl, and none of them to Zr or Hf), ωB97M-V is off by a mean of 18 kJ/mol (4.8%), and passes the marks that were set beforehand.", "check_of_the_search": "Of 139 random reactions that were searched again, with 2.5 times the effort and other random starts, 0 of 263 species and 2 of 32 saddles came out over 4 kJ/mol lower. The largest fall in a barrier was 41 kJ/mol (13%). The reaction enthalpies moved by a mean of 0.1 kJ/mol (0.04%). That leaves out 1 whose repeat hadn't ended.", "doubts": ["Some of these results are doubtful; see the notes after them."], "products_less_reactants": {"enthalpy_at_298_K_kJ_per_mol": {"ωB97M-V": 219.8, "PBE0-D3(BJ)": 182.6, "r²SCAN-D4": 167.5, "ωB97M(2)": 233.1}, "agreement": "The 4 values agree on its sign. They span 66 kJ/mol, or 30% of ωB97M-V's.", "its_parts_kJ_per_mol": {"ωB97M-V electronic energy": 232.9, "spin–orbit shift": 2.6, "PBE0-D3(BJ) zero-point energy": -20.9, "heating to 298 K": 5.2}, "PBE0-D3(BJ)_entropy_at_298_K_J_per_mol_K": 264, "ωB97M-V_Gibbs_energy_at_1_bar_kJ_per_mol": {"298 K": 141, "500 K": 89, "700 K": 38}, "D3(BJ)_dispersion's_part_of_PBE0's_value_kJ_per_mol": 64.2}, "the_broken_bond_in_PBE0-D3(BJ)": {"ligand": "dmamp", "binds": "by 2 of its 2 possible donor atoms", "distances_Å": {"Ir–O": 1.999, "Ir–N": 2.238}, "sum_of_those_bonds'_orders": 0.89, "ligand's_intrinsic_charge_e": -0.35, "ligand's_Bader_charge_e": -0.44, "electronic_energy_to_part_the_unrelaxed_fragments_kJ_per_mol": 496, "their_relaxation_afterwards_kJ_per_mol": {"the rest": -256, "the ligand": -45}}, "ceilings_on_the_rate": {"method": "A rough ceiling, as no path was searched: the equilibrium constant, times the rate at which the two products would rejoin if every collision of hard spheres 5 Å across did so, and at most kT/h. A barrier to rejoining, a change of spin or the need to line up makes the real rate lower, perhaps by powers of ten. It's the forward rate alone, in the high-pressure limit, so a small molecule at a reactor's pressure can be far slower, and a surface far faster. The rates aren't checked against measurements, and an error of 10 kJ/mol changes one 8-fold at 300 °C. The methods share their entropies, whose error can be tenfold too, and isn't in the spread.", "200 °C": {"log10_of_the_rate_per_s": {"ωB97M-V": -1.0, "PBE0-D3(BJ)": 3.1, "r²SCAN-D4": 4.8, "ωB97M(2)": -2.4}, "spread_across_methods_in_powers_of_ten": 7.2, "in_ωB97M-V": {"set_by": "the products' parting", "ΔH_kJ_per_mol": 219, "log10_of_the_prefactor_of_exp(−ΔH/RT)_per_s": 23.2}}, "300 °C": {"log10_of_the_rate_per_s": {"ωB97M-V": 3.2, "PBE0-D3(BJ)": 6.6, "r²SCAN-D4": 7.9, "ωB97M(2)": 2.0}, "spread_across_methods_in_powers_of_ten": 6.0, "in_ωB97M-V": {"set_by": "the products' parting", "ΔH_kJ_per_mol": 218, "log10_of_the_prefactor_of_exp(−ΔH/RT)_per_s": 23.1}}, "400 °C": {"log10_of_the_rate_per_s": {"ωB97M-V": 6.1, "PBE0-D3(BJ)": 8.9, "r²SCAN-D4": 10.1, "ωB97M(2)": 5.0}, "spread_across_methods_in_powers_of_ten": 5.1, "in_ωB97M-V": {"set_by": "the products' parting", "ΔH_kJ_per_mol": 217, "log10_of_the_prefactor_of_exp(−ΔH/RT)_per_s": 22.9}}}, "species": [{"species": "Ir(dmamp)3", "name": "tris(1-dimethylamino-2-methyl-2-propoxo)iridium", "formula": "C18H42IrN3O3", "spin": "singlet", "spins_tried": ["singlet", "triplet", "quintet"], "starts_relaxed": {"by the learned potential": 46, "by DFT, until clearly higher": 5}, "in_PBE0-D3(BJ)": {"bonds_to_the_centre": [{"ligand": "dmamp", "count": 2, "binds": "by 2 of its 2 possible donor atoms", "distances_Å": {"Ir–O": 2.003, "Ir–N": 2.222}, "sum_of_those_bonds'_orders": 0.9, "ligand's_intrinsic_charge_e": -0.35}, {"ligand": "dmamp", "count": 1, "binds": "by 2 of its 2 possible donor atoms", "distances_Å": {"Ir–O": 1.999, "Ir–N": 2.238}, "sum_of_those_bonds'_orders": 0.89, "ligand's_intrinsic_charge_e": -0.35}], "angles_degrees": {"N–Ir–N": [102, 104, 106], "N–Ir–O": [76, 79, 80, 81, 82, 84, 168, 173, 175], "O–Ir–O": [93, 95]}, "centre's_charge_e": {"intrinsic": 1.04, "Bader": 1.32}, "dipole_moment_D": 6.83, "highest_filled_level_eV": -4.62, "orbital_gap_eV": 4.18, "zero_point_energy_kJ_per_mol": 1592.6, "entropy_at_298_K_J_per_mol_K": 749, "strongest_harmonic_infrared_bands_[cm⁻¹,km/mol]": [[1190, 131], [1244, 130], [3028, 334], [3041, 377], [3119, 196]], "atoms_Å": "Ir 0.000 0.000 0.000; O -1.831 0.173 0.793; C -2.344 1.464 0.872; C -3.011 1.900 -0.434; C -3.402 1.477 1.975; C -1.206 2.378 1.316; N 0.063 2.147 0.569; C 1.157 2.541 1.463; C 0.114 3.083 -0.569; H -2.352 1.721 -1.281; H -3.314 2.950 -0.401; H -3.906 1.293 -0.586; H -3.867 2.460 2.078; H -4.179 0.754 1.724; H -2.971 1.191 2.938; H -0.997 2.150 2.362; H -1.466 3.440 1.257; H 1.235 1.845 2.291; H 0.980 3.549 1.859; H 2.099 2.551 0.923; H -0.687 2.872 -1.264; H 0.045 4.110 -0.192; H 1.059 2.964 -1.094; O -0.216 -1.921 -0.494; C -0.891 -2.734 0.410; C -0.271 -4.129 0.335; C -2.373 -2.832 0.047; C -0.767 -2.137 1.826; N 0.281 -1.082 1.910; C 0.027 -0.357 3.155; C 1.597 -1.707 2.024; H 0.779 -4.122 0.631; H -0.803 -4.835 0.978; H -0.330 -4.491 -0.693; H -2.797 -1.829 0.019; H -2.475 -3.291 -0.938; H -2.926 -3.439 0.771; H -0.545 -2.905 2.578; H -1.699 -1.646 2.088; H -0.023 -1.061 3.995; H 0.835 0.344 3.354; H -0.920 0.166 3.068; H 1.777 -2.321 1.150; H 2.361 -0.935 2.098; H 1.645 -2.338 2.921; O -0.575 0.704 -1.781; C 0.208 0.354 -2.875; C -0.005 1.408 -3.961; C -0.189 -1.010 -3.445; C 1.664 0.441 -2.431; N 1.918 -0.236 -1.130; C 3.081 0.413 -0.523; C 2.329 -1.626 -1.410; H 0.561 1.176 -4.867; H 0.288 2.400 -3.608; H -1.065 1.438 -4.218; H 0.506 -1.345 -4.221; H -1.181 -0.922 -3.891; H -0.255 -1.750 -2.651; H 2.362 0.055 -3.182; H 1.888 1.498 -2.287; H 2.888 1.473 -0.394; H 3.964 0.300 -1.165; H 3.293 -0.033 0.447; H 3.168 -1.610 -2.115; H 1.501 -2.195 -1.808; H 2.663 -2.103 -0.493"}}, {"species": "Ir(dmamp)2", "name": "bis(1-dimethylamino-2-methyl-2-propoxo)iridium", "formula": "C12H28IrN2O2", "spin": "doublet", "⟨S²⟩_in_ωB97M-V": 0.754, "spins_tried": ["doublet", "quartet"], "starts_relaxed": {"by the learned potential": 38, "by DFT, until clearly higher": 4}, "in_PBE0-D3(BJ)": {"bonds_to_the_centre": [{"ligand": "dmamp", "count": 2, "binds": "by 2 of its 2 possible donor atoms", "distances_Å": {"Ir–O": 1.947, "Ir–N": 2.076}, "sum_of_those_bonds'_orders": 1.07, "ligand's_intrinsic_charge_e": -0.29}], "angles_degrees": {"N–Ir–N": [180], "N–Ir–O": [85, 95], "O–Ir–O": [180]}, "centre's_charge_e": {"intrinsic": 0.59, "Bader": 0.86}, "centre's_intrinsic_spin_population": 0.77, "dipole_moment_D": 0.01, "highest_filled_level_eV": -4.55, "orbital_gap_eV": 3.83, "zero_point_energy_kJ_per_mol": 1057.6, "entropy_at_298_K_J_per_mol_K": 602, "strongest_harmonic_infrared_bands_[cm⁻¹,km/mol]": [[692, 161], [959, 136], [3012, 270], [3036, 136], [3137, 128]], "atoms_Å": "Ir 0.000 0.000 0.000; O -1.580 -0.963 0.604; C -1.364 -2.312 0.927; C -2.637 -3.096 0.629; C -1.044 -2.428 2.417; C -0.253 -2.853 0.018; N 0.860 -1.883 -0.164; C 1.464 -2.065 -1.493; C 1.923 -2.073 0.834; H -2.909 -2.985 -0.422; H -3.453 -2.700 1.235; H -2.524 -4.159 0.855; H -1.927 -2.147 2.992; H -0.247 -1.737 2.692; H -0.757 -3.444 2.701; H 0.144 -3.815 0.363; H -0.692 -3.002 -0.969; H 0.704 -1.918 -2.256; H 1.893 -3.071 -1.584; H 2.241 -1.313 -1.624; H 2.377 -3.066 0.717; H 2.677 -1.303 0.684; H 1.520 -1.979 1.836; O 1.580 0.963 -0.606; C 1.364 2.313 -0.926; C 2.638 3.094 -0.628; C 1.043 2.431 -2.416; C 0.254 2.853 -0.016; N -0.859 1.883 0.166; C -1.922 2.076 -0.831; C -1.462 2.064 1.495; H 3.453 2.698 -1.235; H 2.527 4.158 -0.852; H 2.911 2.981 0.423; H 1.926 2.151 -2.992; H 0.757 3.448 -2.698; H 0.246 1.741 -2.692; H -0.142 3.815 -0.359; H 0.694 3.000 0.971; H -1.520 1.982 -1.834; H -2.376 3.068 -0.712; H -2.677 1.305 -0.681; H -2.239 1.313 1.626; H -0.701 1.916 2.258; H -1.891 3.070 1.588"}}, {"species": "dmamp", "name": "1-dimethylamino-2-methyl-2-propoxyl radical", "formula": "C6H14NO", "smiles": "CN(C)CC(C)(C)[O]", "spin": "doublet", "⟨S²⟩_in_ωB97M-V": 0.758}], "notes_on_the_results": {"doubts": ["Without the double hybrid the functionals' values of the reaction energy still span 52 kJ/mol, and no CCSD(T) decides between them."]}, "run_times": ["search over shapes, conformers and spins, with the learned potential OrbMol-v2, 3 runs (22 to 67 atoms): 70 to 1,579 s each on 4 vCPUs (AMD EPYC).", "PBE0-D3(BJ) relaxations and vibrations, in the DFT code (67 atoms): 191 s on one H200.", "single points in four functionals, with PBE0's charges and bond orders, in the DFT code (67 atoms): 73 s on one H200.", "PBE0-D3(BJ) relaxations and vibrations, in the DFT code (45 atoms): 1,452 s on 32 vCPUs (AMD EPYC).", "single points in four functionals, with PBE0's charges and bond orders, in the DFT code (45 atoms): 399 s on 32 vCPUs (AMD EPYC).", "PBE0-D3(BJ) relaxations and vibrations, in the DFT code (22 atoms): 129 s on 8 vCPUs (AMD EPYC).", "single points in four functionals, with PBE0's charges and bond orders, in the DFT code (22 atoms): 93 s on 8 vCPUs (AMD EPYC).", "PBE0 single points without and with spin–orbit coupling, in the DFT code (67 atoms): 73 s on 32 vCPUs (AMD EPYC).", "PBE0 single points without and with spin–orbit coupling, in the DFT code (45 atoms): 391 s on 16 vCPUs (AMD EPYC).", "PBE0 single points without and with spin–orbit coupling, in the DFT code (22 atoms): 184 s on 8 vCPUs (Intel Xeon).", "PBE0-D3(BJ) single points of the two unrelaxed fragments, in the DFT code (45 atoms): 35 s on 32 vCPUs (AMD EPYC)."]}